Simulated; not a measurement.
{"material": "amorphous Ti₀.₆La₀.₄O₁.₃₁N₀.₃₃ on 4H-SiC", "family": "amorphous insulators on GaN and silicon carbide", "design": {"channel": "4H-SiC", "host": "Ti", "guest": "La", "share": 0.4, "nitrogen": 0.2}, "what": "one periodic stack of amorphous Ti₀.₆La₀.₄O₁.₃₁N₀.₃₃ and 4H-SiC(0001), with two interfaces", "formula": "La14Ti21C120H24N14O54Si120", "method": "Quenched from the melt with the learned potential PET-MAD, and partly relaxed in r²SCAN with the channel's inner planes held. The barriers use this stack's line-up, HSE06 edges for the channel, and dielectric-dependent PBE0 edges for the vibrating glass. The channel is two mirrored halves, whose backs are capped with hydrogen and face each other across a gap.", "check_against_measurements": {"summary": "Barriers for holes were compared with 18 photoemission values from three groups, mostly of simple oxides on GaN. A change of insulator within one group's values was 0.63 eV off, against 1.03 eV for predicting no change, but among the metal oxides alone it was hardly better than predicting no change. Barriers for electrons failed the same check (1.6 eV off, no better than no change), and oxynitrides, the interface's own dipole and the other properties are unchecked.", "properties": {"barrier for holes": {"bar": "missed, with an error in a change of 0.63 eV, where 0.5 was allowed and predicting no change gives 1.03", "least_change_taken_as_resolved": "0.65 eV"}}, "failed": {"barrier for electrons": "an error in a change of 1.63 eV, against a bar of 0.50 and 1.60 for predicting no change"}}, "known_limit": "Against 12 measured cases on GaN and SiC, ten of this method's conduction edges were within about 0.8 eV, as often high as low. MgO's was about 3 eV too low, and that of an oxide of Al and Ti 1.5 eV too high. So a change in the barrier for electrons between insulators was no better than predicting none.", "caveats": ["By our own rule, a cell is partly crystallised if its cations' strongest Bragg peak is over half a perfect crystal's. Glassy ones have 0.15 to 0.4 of it, and some lie between.", "The hybrid's gaps of these glasses can miss those of real films by about 2 eV either way. Silica's is 9.9 eV against a measured 8.9 (Afanas'ev and Stesmans, 2000), and MgO's barriers on GaN are 2.3 eV for holes and 0.1 for electrons, against a measured 1.2 and 2.8 (Supardan and colleagues, 2019)."], "quench_ps": 13.8, "partly_crystallised": false, "strongest_bragg_peak_of_the_cations": 0.295, "barriers_ev": {"electrons": -0.562, "holes": 1.449}, "r2scan_gap_at_one_k_point_ev": 1.297, "largest_force_left_ev_angstrom": 0.579, "structure_from_learned_potential": {"lattice_angstrom": [[9.228, 5.328, 0.0], [-9.228, 5.328, 0.0], [0.0, 0.0, 44.59]], "sites_fractional": [["Si", 0.9966, 0.4973, 0.6141], ["Si", 0.1685, 0.8334, 0.6134], ["Si", 0.0038, 0.002, 0.6133], ["Si", 0.166, 0.3349, 0.615], ["Si", 0.3336, 0.669, 0.6143], ["Si", 0.3338, 0.1679, 0.6142], ["Si", 0.5033, 0.5002, 0.6149], ["Si", 0.6657, 0.8321, 0.6163], ["Si", 0.5009, 0.9996, 0.6149], ["Si", 0.6676, 0.3321, 0.6145], ["Si", 0.8349, 0.6699, 0.614], ["Si", 0.833, 0.1667, 0.6156], ["C", 0.1656, 0.6651, 0.6002], ["C", 0.3351, 0.0011, 0.6003], ["C", 0.1686, 0.1694, 0.6002], ["C", 0.3356, 0.5016, 0.6016], ["C", 0.5011, 0.8341, 0.6005], ["C", 0.5013, 0.3336, 0.6004], ["C", 0.6673, 0.6678, 0.6009], ["C", 0.8334, 0.9997, 0.6018], ["C", 0.6674, 0.1659, 0.6007], ["C", 0.8316, 0.501, 0.6007], ["C", 0.0017, 0.8341, 0.5997], ["C", 0.9983, 0.3316, 0.6004], ["Si", 0.1666, 0.6663, 0.558], ["Si", 0.3339, 0.0003, 0.5581], ["Si", 0.1671, 0.1673, 0.558], ["Si", 0.3338, 0.5003, 0.5586], ["Si", 0.5003, 0.8336, 0.5583], ["Si", 0.5002, 0.3333, 0.5581], ["Si", 0.6665, 0.6669, 0.5583], ["Si", 0.8329, 1.0, 0.5587], ["Si", 0.6668, 0.1664, 0.5583], ["Si", 0.8327, 0.5001, 0.5582], ["Si", 0.0003, 0.8333, 0.5577], ["Si", 0.9993, 0.3325, 0.5582], ["C", 0.1667, 0.5, 0.5441], ["C", 0.3333, 0.8333, 0.5441], ["C", 0.1667, 1.0, 0.5441], ["C", 0.3333, 0.3333, 0.5441], ["C", 0.5, 0.6667, 0.5441], ["C", 0.5, 0.1667, 0.5441], ["C", 0.6667, 0.5, 0.5441], ["C", 0.8333, 0.8333, 0.5441], ["C", 0.6667, 1.0, 0.5441], ["C", 0.8333, 0.3333, 0.5441], ["C", 0.0, 0.6667, 0.5441], ["C", 0.0, 0.1667, 0.5441], ["Si", 0.1667, 0.5, 0.5016], ["Si", 0.3333, 0.8333, 0.5016], ["Si", 0.1667, 1.0, 0.5016], ["Si", 0.3333, 0.3333, 0.5016], ["Si", 0.5, 0.6667, 0.5016], ["Si", 0.5, 0.1667, 0.5016], ["Si", 0.6667, 0.5, 0.5016], ["Si", 0.8333, 0.8333, 0.5016], ["Si", 0.6667, 1.0, 0.5016], ["Si", 0.8333, 0.3333, 0.5016], ["Si", 0.0, 0.6667, 0.5016], ["Si", 0.0, 0.1667, 0.5016], ["C", 0.1667, 0.6667, 0.4875], ["C", 0.3333, 0.0, 0.4875], ["C", 0.1667, 0.1667, 0.4875], ["C", 0.3333, 0.5, 0.4875], ["C", 0.5, 0.8333, 0.4875], ["C", 0.5, 0.3333, 0.4875], ["C", 0.6667, 0.6667, 0.4875], ["C", 0.8333, 0.0, 0.4875], ["C", 0.6667, 0.1667, 0.4875], ["C", 0.8333, 0.5, 0.4875], ["C", 0.0, 0.8333, 0.4875], ["C", 0.0, 0.3333, 0.4875], ["Si", 0.1667, 0.6667, 0.4452], ["Si", 0.3333, 0.0, 0.4452], ["Si", 0.1667, 0.1667, 0.4452], ["Si", 0.3333, 0.5, 0.4452], ["Si", 0.5, 0.8333, 0.4452], ["Si", 0.5, 0.3333, 0.4452], ["Si", 0.6667, 0.6667, 0.4452], ["Si", 0.8333, 0.0, 0.4452], ["Si", 0.6667, 0.1667, 0.4452], ["Si", 0.8333, 0.5, 0.4452], ["Si", 0.0, 0.8333, 0.4452], ["Si", 0.0, 0.3333, 0.4452], ["C", 1.0, 0.5, 0.4312], ["C", 0.1667, 0.8333, 0.4312], ["C", 0.0, 0.0, 0.4312], ["C", 0.1667, 0.3333, 0.4312], ["C", 0.3333, 0.6667, 0.4312], ["C", 0.3333, 0.1667, 0.4312], ["C", 0.5, 0.5, 0.4312], ["C", 0.6667, 0.8333, 0.4312], ["C", 0.5, 1.0, 0.4312], ["C", 0.6667, 0.3333, 0.4312], ["C", 0.8333, 0.6667, 0.4312], ["C", 0.8333, 0.1667, 0.4312], ["Si", 1.0, 0.5, 0.3887], ["Si", 0.1667, 0.8333, 0.3887], ["Si", 0.0, 0.0, 0.3887], ["Si", 0.1667, 0.3333, 0.3887], ["Si", 0.3333, 0.6667, 0.3887], ["Si", 0.3333, 0.1667, 0.3887], ["Si", 0.5, 0.5, 0.3887], ["Si", 0.6667, 0.8333, 0.3887], ["Si", 0.5, 1.0, 0.3887], ["Si", 0.6667, 0.3333, 0.3887], ["Si", 0.8333, 0.6667, 0.3887], ["Si", 0.8333, 0.1667, 0.3887], ["C", 0.1667, 0.6667, 0.3746], ["C", 0.3333, 0.0, 0.3746], ["C", 0.1667, 0.1667, 0.3746], ["C", 0.3333, 0.5, 0.3746], ["C", 0.5, 0.8333, 0.3746], ["C", 0.5, 0.3333, 0.3746], ["C", 0.6667, 0.6667, 0.3746], ["C", 0.8333, 0.0, 0.3746], ["C", 0.6667, 0.1667, 0.3746], ["C", 0.8333, 0.5, 0.3746], ["C", 0.0, 0.8333, 0.3746], ["C", 0.0, 0.3333, 0.3746], ["H", 0.1667, 0.6667, 0.3506], ["H", 0.3333, 0.0, 0.3506], ["H", 0.1667, 0.1667, 0.3506], ["H", 0.3333, 0.5, 0.3506], ["H", 0.5, 0.8333, 0.3506], ["H", 0.5, 0.3333, 0.3506], ["H", 0.6667, 0.6667, 0.3506], ["H", 0.8333, 0.0, 0.3506], ["H", 0.6667, 0.1667, 0.3506], ["H", 0.8333, 0.5, 0.3506], ["H", 0.0, 0.8333, 0.3506], ["H", 0.0, 0.3333, 0.3506], ["Si", 0.9927, 0.4947, 0.9996], ["Si", 0.1678, 0.834, 0.9989], ["Si", 0.0027, 0.0083, 0.9963], ["Si", 0.1655, 0.3349, 0.0003], ["Si", 0.3343, 0.6686, 0.9995], ["Si", 0.3318, 0.1636, 0.0009], ["Si", 0.4959, 0.4975, 0.0023], ["Si", 0.6652, 0.8316, 0.0009], ["Si", 0.5008, 0.0005, 0.0009], ["Si", 0.6606, 0.3332, 0.9998], ["Si", 0.8301, 0.6671, 0.9988], ["Si", 0.8329, 0.1654, 0.0003], ["C", 0.1638, 0.6648, 0.0129], ["C", 0.3327, 0.9981, 0.0144], ["C", 0.1669, 0.1679, 0.0137], ["C", 0.3309, 0.5017, 0.0144], ["C", 0.4998, 0.8339, 0.0145], ["C", 0.4959, 0.3307, 0.0152], ["C", 0.6651, 0.6658, 0.0148], ["C", 0.8338, 0.9984, 0.0134], ["C", 0.6659, 0.1681, 0.0141], ["C", 0.8293, 0.5002, 0.0135], ["C", 0.0, 0.8365, 0.0113], ["C", 0.9985, 0.3327, 0.0146], ["Si", 0.166, 0.6663, 0.0558], ["Si", 0.3331, 0.9995, 0.0566], ["Si", 0.1662, 0.1665, 0.0561], ["Si", 0.3325, 0.5004, 0.0566], ["Si", 0.5, 0.8334, 0.0567], ["Si", 0.4993, 0.3326, 0.057], ["Si", 0.6669, 0.6668, 0.0567], ["Si", 0.834, 0.9996, 0.056], ["Si", 0.6666, 0.1671, 0.0564], ["Si", 0.8326, 0.5001, 0.0561], ["Si", 1.0, 0.8343, 0.0552], ["Si", 0.9998, 0.3333, 0.0565], ["C", 0.1667, 0.5, 0.0705], ["C", 0.3333, 0.8333, 0.0705], ["C", 0.1667, 1.0, 0.0705], ["C", 0.3333, 0.3333, 0.0705], ["C", 0.5, 0.6667, 0.0705], ["C", 0.5, 0.1667, 0.0705], ["C", 0.6667, 0.5, 0.0705], ["C", 0.8333, 0.8333, 0.0705], ["C", 0.6667, 1.0, 0.0705], ["C", 0.8333, 0.3333, 0.0705], ["C", 0.0, 0.6667, 0.0705], ["C", 0.0, 0.1667, 0.0705], ["Si", 0.1667, 0.5, 0.1129], ["Si", 0.3333, 0.8333, 0.1129], ["Si", 0.1667, 1.0, 0.1129], ["Si", 0.3333, 0.3333, 0.1129], ["Si", 0.5, 0.6667, 0.1129], ["Si", 0.5, 0.1667, 0.1129], ["Si", 0.6667, 0.5, 0.1129], ["Si", 0.8333, 0.8333, 0.1129], ["Si", 0.6667, 1.0, 0.1129], ["Si", 0.8333, 0.3333, 0.1129], ["Si", 0.0, 0.6667, 0.1129], ["Si", 0.0, 0.1667, 0.1129], ["C", 0.1667, 0.6667, 0.1271], ["C", 0.3333, 0.0, 0.1271], ["C", 0.1667, 0.1667, 0.1271], ["C", 0.3333, 0.5, 0.1271], ["C", 0.5, 0.8333, 0.1271], ["C", 0.5, 0.3333, 0.1271], ["C", 0.6667, 0.6667, 0.1271], ["C", 0.8333, 0.0, 0.1271], ["C", 0.6667, 0.1667, 0.1271], ["C", 0.8333, 0.5, 0.1271], ["C", 0.0, 0.8333, 0.1271], ["C", 0.0, 0.3333, 0.1271], ["Si", 0.1667, 0.6667, 0.1694], ["Si", 0.3333, 0.0, 0.1694], ["Si", 0.1667, 0.1667, 0.1694], ["Si", 0.3333, 0.5, 0.1694], ["Si", 0.5, 0.8333, 0.1694], ["Si", 0.5, 0.3333, 0.1694], ["Si", 0.6667, 0.6667, 0.1694], ["Si", 0.8333, 0.0, 0.1694], ["Si", 0.6667, 0.1667, 0.1694], ["Si", 0.8333, 0.5, 0.1694], ["Si", 0.0, 0.8333, 0.1694], ["Si", 0.0, 0.3333, 0.1694], ["C", 1.0, 0.5, 0.1834], ["C", 0.1667, 0.8333, 0.1834], ["C", 0.0, 0.0, 0.1834], ["C", 0.1667, 0.3333, 0.1834], ["C", 0.3333, 0.6667, 0.1834], ["C", 0.3333, 0.1667, 0.1834], ["C", 0.5, 0.5, 0.1834], ["C", 0.6667, 0.8333, 0.1834], ["C", 0.5, 1.0, 0.1834], ["C", 0.6667, 0.3333, 0.1834], ["C", 0.8333, 0.6667, 0.1834], ["C", 0.8333, 0.1667, 0.1834], ["Si", 1.0, 0.5, 0.2259], ["Si", 0.1667, 0.8333, 0.2259], ["Si", 0.0, 0.0, 0.2259], ["Si", 0.1667, 0.3333, 0.2259], ["Si", 0.3333, 0.6667, 0.2259], ["Si", 0.3333, 0.1667, 0.2259], ["Si", 0.5, 0.5, 0.2259], ["Si", 0.6667, 0.8333, 0.2259], ["Si", 0.5, 1.0, 0.2259], ["Si", 0.6667, 0.3333, 0.2259], ["Si", 0.8333, 0.6667, 0.2259], ["Si", 0.8333, 0.1667, 0.2259], ["C", 0.1667, 0.6667, 0.24], ["C", 0.3333, 0.0, 0.24], ["C", 0.1667, 0.1667, 0.24], ["C", 0.3333, 0.5, 0.24], ["C", 0.5, 0.8333, 0.24], ["C", 0.5, 0.3333, 0.24], ["C", 0.6667, 0.6667, 0.24], ["C", 0.8333, 0.0, 0.24], ["C", 0.6667, 0.1667, 0.24], ["C", 0.8333, 0.5, 0.24], ["C", 0.0, 0.8333, 0.24], ["C", 0.0, 0.3333, 0.24], ["H", 0.1667, 0.6667, 0.264], ["H", 0.3333, 0.0, 0.264], ["H", 0.1667, 0.1667, 0.264], ["H", 0.3333, 0.5, 0.264], ["H", 0.5, 0.8333, 0.264], ["H", 0.5, 0.3333, 0.264], ["H", 0.6667, 0.6667, 0.264], ["H", 0.8333, 0.0, 0.264], ["H", 0.6667, 0.1667, 0.264], ["H", 0.8333, 0.5, 0.264], ["H", 0.0, 0.8333, 0.264], ["H", 0.0, 0.3333, 0.264], ["O", 0.9336, 0.9195, 0.7033], ["Ti", 0.0571, 0.862, 0.8779], ["La", 0.7012, 0.8683, 0.877], ["O", 0.6403, 0.327, 0.9634], ["O", 0.584, 0.9497, 0.709], ["N", 0.6493, 0.8192, 0.6549], ["Ti", 0.8846, 0.7296, 0.7842], ["O", 0.1274, 0.7384, 0.8671], ["O", 0.4636, 0.4804, 0.8584], ["Ti", 0.0941, 0.2078, 0.9323], ["N", 0.0843, 0.7876, 0.7718], ["O", 0.8471, 0.6926, 0.6512], ["O", 0.0918, 0.4008, 0.7185], ["O", 0.3763, 0.4787, 0.7597], ["Ti", 0.3308, 0.9951, 0.9353], ["O", 0.1639, 0.3372, 0.9636], ["O", 0.5892, 0.4369, 0.7088], ["Ti", 0.5036, 0.8161, 0.6745], ["Ti", 0.8838, 0.0697, 0.7942], ["O", 0.9623, 0.0414, 0.8935], ["La", 0.0563, 0.1859, 0.6893], ["O", 0.521, 0.4921, 0.6518], ["La", 0.3707, 0.1836, 0.8684], ["O", 0.1369, 0.0653, 0.7498], ["O", 0.2963, 0.3352, 0.708], ["N", 0.2976, 0.3011, 0.9122], ["O", 0.3401, 0.9674, 0.8328], ["O", 0.8564, 0.7575, 0.8772], ["La", 0.0333, 0.4124, 0.8647], ["Ti", 0.0435, 0.8864, 0.7323], ["O", 0.4965, 0.1589, 0.6996], ["O", 0.4202, 0.9986, 0.7576], ["O", 0.2463, 0.6599, 0.7391], ["O", 0.1979, 0.975, 0.9065], ["O", 0.027, 0.2533, 0.7852], ["O", 0.3447, 0.6817, 0.9626], ["N", 0.618, 0.2728, 0.8388], ["O", 0.6482, 0.8144, 0.9637], ["N", 0.6636, 0.3182, 0.6537], ["O", 0.2017, 0.9591, 0.7044], ["La", 0.5776, 0.0418, 0.817], ["La", 0.9161, 0.3513, 0.756], ["O", 0.1867, 0.8444, 0.9619], ["Ti", 0.469, 0.3283, 0.9375], ["O", 0.362, 0.8539, 0.9173], ["La", 0.7607, 0.2514, 0.9291], ["Ti", 0.3389, 0.0196, 0.6731], ["O", 0.6541, 0.2804, 0.7699], ["O", 0.0197, 0.0433, 0.96], ["O", 0.9218, 0.9115, 0.7964], ["O", 0.9869, 0.4909, 0.65], ["Ti", 0.2744, 0.7995, 0.7647], ["O", 0.884, 0.457, 0.8939], ["Ti", 0.6408, 0.6323, 0.9428], ["La", 0.1988, 0.0298, 0.7994], ["N", 0.4938, 0.4872, 0.964], ["Ti", 0.3979, 0.4961, 0.8958], ["N", 0.5017, 0.9956, 0.6546], ["La", 0.1292, 0.6126, 0.686], ["La", 0.7329, 0.5115, 0.8684], ["O", 0.4493, 0.651, 0.7028], ["Ti", 0.3054, 0.4986, 0.7254], ["Ti", 0.5155, 0.3381, 0.6732], ["La", 0.1441, 0.6217, 0.9295], ["O", 0.535, 0.6982, 0.9134], ["O", 0.1609, 0.2863, 0.8479], ["N", 0.3412, 0.1713, 0.6532], ["O", 0.9771, 0.4835, 0.9633], ["O", 0.9807, 0.7064, 0.7027], ["N", 0.8345, 0.0658, 0.8352], ["N", 0.113, 0.002, 0.8488], ["Ti", 0.6122, 0.0713, 0.7396], ["O", 0.6523, 0.9874, 0.9129], ["O", 0.8341, 0.1624, 0.9645], ["Ti", 0.5174, 0.8519, 0.9374], ["O", 0.7667, 0.227, 0.7159], ["O", 0.826, 0.733, 0.7478], ["O", 0.8205, 0.1647, 0.6531], ["O", 0.3335, 0.6835, 0.6512], ["Ti", 0.6071, 0.3558, 0.8033], ["Ti", 0.015, 0.1037, 0.8562], ["N", 0.1728, 0.8419, 0.6523], ["O", 0.4792, 0.1669, 0.9142], ["O", 0.0078, 0.2931, 0.9124], ["O", 0.7557, 0.564, 0.8068], ["N", 0.7361, 0.0699, 0.7702], ["O", 0.478, 0.8269, 0.8516], ["O", 0.3584, 0.782, 0.7978], ["O", 0.1905, 0.5706, 0.8298], ["O", 0.1572, 0.3339, 0.651], ["La", 0.3256, 0.4594, 0.8119], ["O", 0.3372, 0.1512, 0.9638], ["Ti", 0.2926, 0.768, 0.841], ["Ti", 0.0126, 0.839, 0.6711], ["Ti", 0.6714, 0.1697, 0.6759], ["N", 0.595, 0.4853, 0.9122], ["O", 0.013, 0.0011, 0.6501], ["O", 0.2549, 0.5433, 0.8915], ["La", 0.6949, 0.6786, 0.6985], ["La", 0.4099, 0.257, 0.7425], ["N", 0.4063, 0.2828, 0.7993], ["O", 0.5002, 0.9946, 0.9634], ["O", 0.8117, 0.6686, 0.9621]]}, "structure_after_r2scan": {"lattice_angstrom": [[9.228, 5.328, 0.0], [-9.228, 5.328, 0.0], [0.0, 0.0, 44.59]], "sites_fractional": [["Si", 0.998, 0.4983, 0.6149], ["Si", 0.1684, 0.8343, 0.6141], ["Si", 0.0009, 0.0037, 0.6122], ["Si", 0.1663, 0.3349, 0.6145], ["Si", 0.3327, 0.6684, 0.6149], ["Si", 0.332, 0.1654, 0.615], ["Si", 0.5018, 0.4987, 0.6147], ["Si", 0.6658, 0.8311, 0.6156], ["Si", 0.5001, 0.9989, 0.6149], ["Si", 0.6668, 0.3323, 0.6147], ["Si", 0.8315, 0.6678, 0.6131], ["Si", 0.8325, 0.1669, 0.6149], ["C", 0.1657, 0.6659, 0.6007], ["C", 0.3344, 0.0003, 0.6004], ["C", 0.1686, 0.1692, 0.6], ["C", 0.3353, 0.502, 0.6015], ["C", 0.5002, 0.8332, 0.6007], ["C", 0.4995, 0.3319, 0.6005], ["C", 0.6653, 0.6661, 0.6003], ["C", 0.8313, 0.9999, 0.6008], ["C", 0.6665, 0.1659, 0.6006], ["C", 0.8321, 0.5004, 0.6008], ["C", 0.0006, 0.8342, 0.6], ["C", 0.9984, 0.3325, 0.6004], ["Si", 0.1665, 0.6665, 0.5583], ["Si", 0.3337, 0.0001, 0.5581], ["Si", 0.1675, 0.1674, 0.5579], ["Si", 0.3339, 0.5006, 0.5586], ["Si", 0.5001, 0.8334, 0.5583], ["Si", 0.4997, 0.3327, 0.5582], ["Si", 0.666, 0.6665, 0.558], ["Si", 0.8324, 1.0, 0.5582], ["Si", 0.6664, 0.1663, 0.5582], ["Si", 0.8328, 0.4997, 0.5582], ["Si", 0.0004, 0.8332, 0.5578], ["Si", 0.9994, 0.3328, 0.5583], ["C", 0.1667, 0.5, 0.5441], ["C", 0.3333, 0.8333, 0.5441], ["C", 0.1667, 1.0, 0.5441], ["C", 0.3333, 0.3333, 0.5441], ["C", 0.5, 0.6667, 0.5441], ["C", 0.5, 0.1667, 0.5441], ["C", 0.6667, 0.5, 0.5441], ["C", 0.8333, 0.8333, 0.5441], ["C", 0.6667, 1.0, 0.5441], ["C", 0.8333, 0.3333, 0.5441], ["C", 0.0, 0.6667, 0.5441], ["C", 0.0, 0.1667, 0.5441], ["Si", 0.1667, 0.5, 0.5016], ["Si", 0.3333, 0.8333, 0.5016], ["Si", 0.1667, 1.0, 0.5016], ["Si", 0.3333, 0.3333, 0.5016], ["Si", 0.5, 0.6667, 0.5016], ["Si", 0.5, 0.1667, 0.5016], ["Si", 0.6667, 0.5, 0.5016], ["Si", 0.8333, 0.8333, 0.5016], ["Si", 0.6667, 1.0, 0.5016], ["Si", 0.8333, 0.3333, 0.5016], ["Si", 0.0, 0.6667, 0.5016], ["Si", 0.0, 0.1667, 0.5016], ["C", 0.1667, 0.6667, 0.4875], ["C", 0.3333, 0.0, 0.4875], ["C", 0.1667, 0.1667, 0.4875], ["C", 0.3333, 0.5, 0.4875], ["C", 0.5, 0.8333, 0.4875], ["C", 0.5, 0.3333, 0.4875], ["C", 0.6667, 0.6667, 0.4875], ["C", 0.8333, 0.0, 0.4875], ["C", 0.6667, 0.1667, 0.4875], ["C", 0.8333, 0.5, 0.4875], ["C", 0.0, 0.8333, 0.4875], ["C", 0.0, 0.3333, 0.4875], ["Si", 0.1667, 0.6667, 0.4452], ["Si", 0.3333, 0.0, 0.4452], ["Si", 0.1667, 0.1667, 0.4452], ["Si", 0.3333, 0.5, 0.4452], ["Si", 0.5, 0.8333, 0.4452], ["Si", 0.5, 0.3333, 0.4452], ["Si", 0.6667, 0.6667, 0.4452], ["Si", 0.8333, 0.0, 0.4452], ["Si", 0.6667, 0.1667, 0.4452], ["Si", 0.8333, 0.5, 0.4452], ["Si", 0.0, 0.8333, 0.4452], ["Si", 0.0, 0.3333, 0.4452], ["C", 1.0, 0.5, 0.4312], ["C", 0.1667, 0.8333, 0.4312], ["C", 0.0, 0.0, 0.4312], ["C", 0.1667, 0.3333, 0.4312], ["C", 0.3333, 0.6667, 0.4312], ["C", 0.3333, 0.1667, 0.4312], ["C", 0.5, 0.5, 0.4312], ["C", 0.6667, 0.8333, 0.4312], ["C", 0.5, 1.0, 0.4312], ["C", 0.6667, 0.3333, 0.4312], ["C", 0.8333, 0.6667, 0.4312], ["C", 0.8333, 0.1667, 0.4312], ["Si", 1.0, 0.5, 0.3887], ["Si", 0.1667, 0.8333, 0.3887], ["Si", 0.0, 0.0, 0.3887], ["Si", 0.1667, 0.3333, 0.3887], ["Si", 0.3333, 0.6667, 0.3887], ["Si", 0.3333, 0.1667, 0.3887], ["Si", 0.5, 0.5, 0.3887], ["Si", 0.6667, 0.8333, 0.3887], ["Si", 0.5, 1.0, 0.3887], ["Si", 0.6667, 0.3333, 0.3887], ["Si", 0.8333, 0.6667, 0.3887], ["Si", 0.8333, 0.1667, 0.3887], ["C", 0.1667, 0.6667, 0.3746], ["C", 0.3333, 0.0, 0.3746], ["C", 0.1667, 0.1667, 0.3746], ["C", 0.3333, 0.5, 0.3746], ["C", 0.5, 0.8333, 0.3746], ["C", 0.5, 0.3333, 0.3746], ["C", 0.6667, 0.6667, 0.3746], ["C", 0.8333, 0.0, 0.3746], ["C", 0.6667, 0.1667, 0.3746], ["C", 0.8333, 0.5, 0.3746], ["C", 0.0, 0.8333, 0.3746], ["C", 0.0, 0.3333, 0.3746], ["H", 0.1667, 0.6667, 0.3506], ["H", 0.3333, 0.0, 0.3506], ["H", 0.1667, 0.1667, 0.3506], ["H", 0.3333, 0.5, 0.3506], ["H", 0.5, 0.8333, 0.3506], ["H", 0.5, 0.3333, 0.3506], ["H", 0.6667, 0.6667, 0.3506], ["H", 0.8333, 0.0, 0.3506], ["H", 0.6667, 0.1667, 0.3506], ["H", 0.8333, 0.5, 0.3506], ["H", 0.0, 0.8333, 0.3506], ["H", 0.0, 0.3333, 0.3506], ["Si", 0.9923, 0.495, 0.0002], ["Si", 0.1687, 0.8347, 0.999], ["Si", 0.0045, 0.011, 0.9962], ["Si", 0.1671, 0.337, 0.0007], ["Si", 0.3375, 0.6698, 0.0003], ["Si", 0.3328, 0.1643, 0.0009], ["Si", 0.4975, 0.4981, 0.0024], ["Si", 0.6665, 0.8332, 0.0011], ["Si", 0.5018, 0.0014, 0.0011], ["Si", 0.6622, 0.3341, 0.0002], ["Si", 0.8313, 0.6685, 0.9992], ["Si", 0.8338, 0.1666, 0.0002], ["C", 0.165, 0.6653, 0.0127], ["C", 0.3336, 0.9988, 0.0144], ["C", 0.1684, 0.1696, 0.0136], ["C", 0.3328, 0.5024, 0.0147], ["C", 0.5016, 0.8356, 0.0148], ["C", 0.497, 0.3311, 0.0152], ["C", 0.6662, 0.6672, 0.0149], ["C", 0.8349, 0.9999, 0.0133], ["C", 0.667, 0.1688, 0.014], ["C", 0.8301, 0.5016, 0.0139], ["C", 0.0014, 0.8381, 0.0111], ["C", 0.9993, 0.3333, 0.0147], ["Si", 0.1662, 0.6663, 0.0558], ["Si", 0.3333, 0.9996, 0.0566], ["Si", 0.1665, 0.1668, 0.0561], ["Si", 0.3329, 0.5003, 0.0568], ["Si", 0.5003, 0.8337, 0.0568], ["Si", 0.4993, 0.3326, 0.0569], ["Si", 0.6669, 0.6668, 0.0568], ["Si", 0.8342, 0.9998, 0.0559], ["Si", 0.6668, 0.1671, 0.0563], ["Si", 0.8325, 0.5003, 0.0562], ["Si", 0.0002, 0.8347, 0.0552], ["Si", 0.9998, 0.3332, 0.0565], ["C", 0.1667, 0.5, 0.0705], ["C", 0.3333, 0.8333, 0.0705], ["C", 0.1667, 1.0, 0.0705], ["C", 0.3333, 0.3333, 0.0705], ["C", 0.5, 0.6667, 0.0705], ["C", 0.5, 0.1667, 0.0705], ["C", 0.6667, 0.5, 0.0705], ["C", 0.8333, 0.8333, 0.0705], ["C", 0.6667, 1.0, 0.0705], ["C", 0.8333, 0.3333, 0.0705], ["C", 0.0, 0.6667, 0.0705], ["C", 0.0, 0.1667, 0.0705], ["Si", 0.1667, 0.5, 0.1129], ["Si", 0.3333, 0.8333, 0.1129], ["Si", 0.1667, 1.0, 0.1129], ["Si", 0.3333, 0.3333, 0.1129], ["Si", 0.5, 0.6667, 0.1129], ["Si", 0.5, 0.1667, 0.1129], ["Si", 0.6667, 0.5, 0.1129], ["Si", 0.8333, 0.8333, 0.1129], ["Si", 0.6667, 1.0, 0.1129], ["Si", 0.8333, 0.3333, 0.1129], ["Si", 0.0, 0.6667, 0.1129], ["Si", 0.0, 0.1667, 0.1129], ["C", 0.1667, 0.6667, 0.1271], ["C", 0.3333, 0.0, 0.1271], ["C", 0.1667, 0.1667, 0.1271], ["C", 0.3333, 0.5, 0.1271], ["C", 0.5, 0.8333, 0.1271], ["C", 0.5, 0.3333, 0.1271], ["C", 0.6667, 0.6667, 0.1271], ["C", 0.8333, 0.0, 0.1271], ["C", 0.6667, 0.1667, 0.1271], ["C", 0.8333, 0.5, 0.1271], ["C", 0.0, 0.8333, 0.1271], ["C", 0.0, 0.3333, 0.1271], ["Si", 0.1667, 0.6667, 0.1694], ["Si", 0.3333, 0.0, 0.1694], ["Si", 0.1667, 0.1667, 0.1694], ["Si", 0.3333, 0.5, 0.1694], ["Si", 0.5, 0.8333, 0.1694], ["Si", 0.5, 0.3333, 0.1694], ["Si", 0.6667, 0.6667, 0.1694], ["Si", 0.8333, 0.0, 0.1694], ["Si", 0.6667, 0.1667, 0.1694], ["Si", 0.8333, 0.5, 0.1694], ["Si", 0.0, 0.8333, 0.1694], ["Si", 0.0, 0.3333, 0.1694], ["C", 1.0, 0.5, 0.1834], ["C", 0.1667, 0.8333, 0.1834], ["C", 0.0, 0.0, 0.1834], ["C", 0.1667, 0.3333, 0.1834], ["C", 0.3333, 0.6667, 0.1834], ["C", 0.3333, 0.1667, 0.1834], ["C", 0.5, 0.5, 0.1834], ["C", 0.6667, 0.8333, 0.1834], ["C", 0.5, 1.0, 0.1834], ["C", 0.6667, 0.3333, 0.1834], ["C", 0.8333, 0.6667, 0.1834], ["C", 0.8333, 0.1667, 0.1834], ["Si", 1.0, 0.5, 0.2259], ["Si", 0.1667, 0.8333, 0.2259], ["Si", 0.0, 0.0, 0.2259], ["Si", 0.1667, 0.3333, 0.2259], ["Si", 0.3333, 0.6667, 0.2259], ["Si", 0.3333, 0.1667, 0.2259], ["Si", 0.5, 0.5, 0.2259], ["Si", 0.6667, 0.8333, 0.2259], ["Si", 0.5, 1.0, 0.2259], ["Si", 0.6667, 0.3333, 0.2259], ["Si", 0.8333, 0.6667, 0.2259], ["Si", 0.8333, 0.1667, 0.2259], ["C", 0.1667, 0.6667, 0.24], ["C", 0.3333, 0.0, 0.24], ["C", 0.1667, 0.1667, 0.24], ["C", 0.3333, 0.5, 0.24], ["C", 0.5, 0.8333, 0.24], ["C", 0.5, 0.3333, 0.24], ["C", 0.6667, 0.6667, 0.24], ["C", 0.8333, 0.0, 0.24], ["C", 0.6667, 0.1667, 0.24], ["C", 0.8333, 0.5, 0.24], ["C", 0.0, 0.8333, 0.24], ["C", 0.0, 0.3333, 0.24], ["H", 0.1667, 0.6667, 0.264], ["H", 0.3333, 0.0, 0.264], ["H", 0.1667, 0.1667, 0.264], ["H", 0.3333, 0.5, 0.264], ["H", 0.5, 0.8333, 0.264], ["H", 0.5, 0.3333, 0.264], ["H", 0.6667, 0.6667, 0.264], ["H", 0.8333, 0.0, 0.264], ["H", 0.6667, 0.1667, 0.264], ["H", 0.8333, 0.5, 0.264], ["H", 0.0, 0.8333, 0.264], ["H", 0.0, 0.3333, 0.264], ["O", 0.9848, 0.9497, 0.7014], ["Ti", 0.0795, 0.8688, 0.8747], ["La", 0.7139, 0.8802, 0.877], ["O", 0.6435, 0.3287, 0.9637], ["O", 0.6012, 0.9466, 0.7079], ["N", 0.6553, 0.8205, 0.6543], ["Ti", 0.8906, 0.7329, 0.7807], ["O", 0.1392, 0.7454, 0.8584], ["O", 0.472, 0.4731, 0.858], ["Ti", 0.0982, 0.2175, 0.9325], ["N", 0.0785, 0.7702, 0.7652], ["O", 0.8361, 0.6877, 0.6501], ["O", 0.1074, 0.4107, 0.7185], ["O", 0.3841, 0.4681, 0.7583], ["Ti", 0.3341, 0.9923, 0.9358], ["O", 0.1689, 0.347, 0.9638], ["O", 0.5916, 0.4368, 0.7086], ["Ti", 0.5101, 0.8118, 0.6744], ["Ti", 0.9115, 0.0701, 0.7932], ["O", 0.9701, 0.0664, 0.8936], ["La", 0.0449, 0.1927, 0.6873], ["O", 0.5166, 0.4873, 0.6516], ["La", 0.3956, 0.1896, 0.8687], ["O", 0.1752, 0.0614, 0.7505], ["O", 0.3016, 0.326, 0.7063], ["N", 0.3027, 0.3071, 0.9128], ["O", 0.3872, 0.9961, 0.8405], ["O", 0.8795, 0.7789, 0.875], ["La", 0.0553, 0.4421, 0.8646], ["Ti", 0.0704, 0.8885, 0.7309], ["O", 0.5011, 0.1602, 0.6995], ["O", 0.4616, 0.0133, 0.7568], ["O", 0.277, 0.6683, 0.7389], ["O", 0.2029, 0.9685, 0.9057], ["O", 0.0548, 0.258, 0.7858], ["O", 0.3538, 0.6826, 0.9635], ["N", 0.6601, 0.2962, 0.8392], ["O", 0.6513, 0.8173, 0.9639], ["N", 0.6606, 0.3193, 0.6538], ["O", 0.2446, 0.9052, 0.7133], ["La", 0.6081, 0.0629, 0.816], ["La", 0.9366, 0.3517, 0.758], ["O", 0.1896, 0.8435, 0.962], ["Ti", 0.4718, 0.3297, 0.938], ["O", 0.3661, 0.8512, 0.9173], ["La", 0.7719, 0.2658, 0.9295], ["Ti", 0.3473, 0.0129, 0.6749], ["O", 0.6905, 0.2918, 0.773], ["O", 0.0255, 0.0515, 0.9599], ["O", 0.9518, 0.913, 0.7964], ["O", 0.9942, 0.4962, 0.651], ["Ti", 0.2838, 0.8185, 0.7558], ["O", 0.9018, 0.4819, 0.8942], ["Ti", 0.6437, 0.6353, 0.9433], ["La", 0.2257, 0.0008, 0.8019], ["N", 0.4961, 0.4886, 0.964], ["Ti", 0.4086, 0.498, 0.895], ["N", 0.5002, 0.9941, 0.6548], ["La", 0.1292, 0.6258, 0.6879], ["La", 0.7474, 0.529, 0.8693], ["O", 0.4639, 0.6477, 0.7017], ["Ti", 0.3169, 0.4908, 0.7234], ["Ti", 0.5066, 0.3344, 0.6737], ["La", 0.1565, 0.6105, 0.9328], ["O", 0.5473, 0.7067, 0.9127], ["O", 0.1602, 0.3014, 0.8491], ["N", 0.3383, 0.1601, 0.6543], ["O", 0.9732, 0.4821, 0.9638], ["O", 0.9717, 0.7124, 0.6996], ["N", 0.8507, 0.0686, 0.8329], ["N", 0.139, 0.0237, 0.8484], ["Ti", 0.6397, 0.07, 0.7384], ["O", 0.6592, 0.9968, 0.9124], ["O", 0.8353, 0.165, 0.9642], ["Ti", 0.5261, 0.8587, 0.9368], ["O", 0.7787, 0.2312, 0.7141], ["O", 0.8324, 0.7591, 0.7458], ["O", 0.8204, 0.1657, 0.6525], ["O", 0.334, 0.6856, 0.652], ["Ti", 0.6318, 0.3665, 0.804], ["Ti", 0.0287, 0.115, 0.8563], ["N", 0.1715, 0.8465, 0.6533], ["O", 0.4854, 0.1687, 0.9155], ["O", 0.0231, 0.3195, 0.9134], ["O", 0.7609, 0.5752, 0.8048], ["N", 0.7683, 0.0727, 0.7683], ["O", 0.5106, 0.8318, 0.8436], ["O", 0.321, 0.8246, 0.7968], ["O", 0.2298, 0.5842, 0.8267], ["O", 0.1624, 0.335, 0.6505], ["La", 0.3281, 0.4366, 0.8113], ["O", 0.3393, 0.152, 0.9638], ["Ti", 0.319, 0.7766, 0.8379], ["Ti", 0.0021, 0.8409, 0.6673], ["Ti", 0.6737, 0.1751, 0.6755], ["N", 0.5984, 0.4887, 0.9125], ["O", 0.0034, 0.0052, 0.6487], ["O", 0.2741, 0.5582, 0.8904], ["La", 0.7031, 0.6749, 0.6986], ["La", 0.421, 0.2577, 0.7443], ["N", 0.4236, 0.269, 0.8005], ["O", 0.5007, 0.9939, 0.9635], ["O", 0.8125, 0.6702, 0.9624]]}, "definitions": "The barrier for holes is the channel's valence edge less the insulator's, and that for electrons is the insulator's conduction edge less the channel's. By our own rule, the glass's valence edge passes over one filled level for every 20 anions, which in oxides usually puts it 0.2 to 0.7 eV under the highest, and with nitrogen can put it further. Its conduction edge passes over up to as many empty levels that are spread over fewer than ten atoms.", "run_times": ["r²SCAN and HSE06 on the channel's crystal (8 atoms): 8 s on 16 vCPUs (Intel Xeon).", "melt, quench and vibrations of the glass with PET-MAD, 6 runs (100 atoms): 874 to 1,607 s each on 4 vCPUs (Intel Xeon).", "r²SCAN relaxation of the glass in the DFT code, 6 runs (100 atoms): 153 to 764 s each on 16 vCPUs (AMD EPYC, Intel Xeon).", "levels of the glass in the DFT code, once with HSE06 and twice with dielectric-dependent PBE0, 6 runs (100 atoms): 286 to 585 s each on 16 vCPUs (AMD EPYC, Intel Xeon).", "melt and quench of the insulator on the channel with PET-MAD, 10 runs (271 atoms): 593 to 1,262 s each on 16 vCPUs (AMD EPYC, Intel Xeon).", "r²SCAN relaxation of the stack in the DFT code, 10 runs (367 atoms): 201 to 1,029 s each on 16 vCPUs (AMD EPYC, Intel Xeon)."]}